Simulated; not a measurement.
{"material": "amorphous SiO₂/largely crystalline HfO₂ with an oxide layer of 75% Tm and 25% Po", "family": "dipole layers between amorphous silica and largely crystalline hafnia", "design": {"dopant": "Po", "codopant": "Tm", "share": 75}, "added_cations_1e14_per_cm2": {"Po": 1.81, "Tm": 5.44}, "method": "Learned potentials made this structure. NEP89 quenched the two films, and PET-MAD relaxed them, and then, with every mass set to 25 u, melted the middle of the stack at 5000 K, held it at 3200 K for 4.5 ps, cooled it to 1400 K in 9 ps and then to 100 K, and relaxed it. r²SCAN in our DFT code at 500 eV (PAW, Γ point, dipole correction) then relaxed it for up to 12 steps, towards 0.12 eV/Å. Atoms tagged 0 stayed where the potentials put them, and those tagged 2 moved as one body. The undoped stacks' and crystalline oxides' values were calculated beforehand in our DFT code, with the same PAW files. A threshold shift is the vacuum step of a blank, which is the same stack with a layer of HfO₂, less this stack's. The learned potential is poor for open 4f shells, so it melted Lu in place of Tm, and only the DFT relaxation tells the two apart. There Tm is trivalent, with its 4f electrons held in the core, so their levels are left out of the gap.", "check_against_measurements": "This method missed its check: for six elements, differences between mean shifts were 0.32 V off, where 0.25 was allowed and predicting no change gives 0.44. That supports a large change's direction, and not its size. The other quantities are unchecked. No measured shift was compared for Po. No measured shift was compared for Tm.", "limits": "There is no silicon channel, gate metal or fixed charge, and the layer was put at the interface by hand. The potentials have no explicit long-range electrostatics. PET-MAD's energies favour large dipoles more than r²SCAN's do, so it probably exaggerates differences between layers. The slab's free faces can set its gap. The melt's height is fixed by an assumed volume for each oxide, which the added thickness mostly repeats.", "note": "This is one small glass. Its step scatters from glass to glass by 0.6 to 1.2 V, depending on the layer, so only the mean of many is a prediction. A state's shares are as our DFT code divides it among the atoms, and another division would give other shares.", "caution": "Some of these results are doubtful; see the notes after them.", "zero_of_the_shifts": "The blank only adds HfO₂ to HfO₂, which should shift nothing, yet its vacuum step lies 0.26 ± 0.05 V from that of the stack with no layer, for an unknown cause. So the zero of these shifts is unsure by about that much, and those from the blank were mostly more negative than the measured ones.", "threshold_shift_of_all_cells_V": {"mean": -0.529, "standard_error": 0.073, "cells": 125, "mean_from_the_stack_with_no_layer": -0.262}, "r2SCAN": {"vacuum_step_hafnia_less_silica_eV": -2.449, "slab_gap_eV": 3.608, "highest_filled_state_shares": {"O": 0.93, "Si": 0.03, "Hf": 0.0, "Tm": 0.04, "Po": 0.0}, "lowest_empty_state_shares": {"O": 0.4, "Si": 0.0, "Hf": 0.6, "Tm": 0.0, "Po": 0.0}, "threshold_shift_V": 0.553, "largest_force_left_eV_per_angstrom": 0.227, "dopants": {"Po": {"effective_coordination_number": 3.59, "oxygen_bond_angstrom": 2.05, "share_of_its_oxygens_on_Si": 0.5, "share_of_its_oxygens_on_Hf": 0.12}, "Tm": {"effective_coordination_number": 5.28, "oxygen_bond_angstrom": 2.211, "share_of_its_oxygens_on_Si": 0.62, "share_of_its_oxygens_on_Hf": 0.38}}, "Si_O_Si_bridges": 38, "oxygens_on_one_Si": 20, "O_O_bonds": 0}, "structure_from_the_learned_potentials": {"cell_angstrom": [10.5, 10.5, 29.0], "elements": "O O O O Si Si O Si Si Si Si O O Si O O O O Si O O O Si O O O Si Si O Si Si Si Si O O O O Si O O O Si O Si O O O O Si O O O O O O Si Si O Si O O O O O Si O O O O Si O O Hf O O O O O O O O O O O O O O Hf O Hf O Hf O O Hf O O O O O Hf Hf O Hf O O O O O Hf O Hf Hf Hf O Hf O Hf O Hf O O O O O O Hf Hf Hf O Hf O O O Hf Hf Hf O O O O Hf Hf O Tm O Tm Tm O O O O O O O O Tm O O Po Tm O O Tm Po", "tags": "111001101011111101001001001001000101011101111011100000110100111010100101112111121122211222112212121121212222222112221212121211122212112121121112111111111111111111111", "positions_angstrom": [[1.509, 4.132, 10.952], [5.663, 1.386, 15.854], [6.506, 9.247, 16.025], [1.158, 9.436, 7.159], [10.282, 9.322, 7.965], [5.328, 10.402, 16.357], [4.969, 2.617, 13.115], [3.871, 9.848, 6.473], [7.003, 7.927, 15.122], [7.702, 5.45, 6.425], [3.671, 0.305, 9.346], [5.865, 6.398, 11.189], [1.081, 6.635, 10.287], [9.991, 10.416, 10.863], [6.625, 8.802, 11.373], [2.026, 10.204, 14.072], [6.388, 6.367, 6.226], [0.147, 4.8, 13.154], [8.786, 3.986, 8.818], [4.925, 8.612, 6.303], [10.208, 4.63, 9.136], [4.45, 1.598, 8.795], [5.206, 7.167, 6.986], [6.84, 1.093, 10.996], [5.641, 7.363, 8.551], [8.546, 9.056, 5.385], [6.802, 7.39, 12.165], [4.771, 2.083, 7.282], [7.656, 3.997, 5.69], [1.121, 5.1, 9.708], [1.164, 9.407, 5.547], [3.706, 4.853, 7.882], [9.131, 0.048, 5.788], [4.759, 5.016, 9.148], [3.899, 6.18, 6.946], [7.965, 3.487, 10.116], [9.299, 10.493, 7.418], [5.872, 5.111, 15.7], [5.719, 0.089, 13.113], [0.79, 7.682, 14.344], [9.624, 7.906, 7.505], [1.552, 4.681, 12.485], [3.616, 7.178, 10.205], [8.081, 2.159, 11.066], [4.586, 10.257, 10.665], [0.422, 7.996, 5.139], [2.327, 0.702, 10.054], [6.648, 4.325, 14.503], [5.024, 6.51, 9.796], [3.931, 3.467, 7.05], [6.352, 2.299, 7.149], [4.395, 0.877, 6.238], [0.125, 0.099, 5.082], [2.744, 9.601, 5.288], [0.62, 0.344, 11.97], [0.264, 4.364, 16.413], [9.46, 7.758, 5.869], [2.22, 8.626, 11.899], [7.792, 2.586, 6.496], [8.871, 6.288, 5.649], [8.077, 6.475, 12.469], [8.15, 2.765, 12.595], [8.586, 7.999, 14.986], [8.246, 1.367, 5.506], [6.008, 10.301, 11.56], [8.867, 2.793, 7.707], [2.476, 6.08, 12.381], [2.251, 5.004, 8.58], [7.91, 5.144, 8.03], [2.326, 7.223, 11.18], [3.472, 9.816, 8.061], [10.459, 9.578, 9.534], [1.761, 2.351, 18.646], [6.648, 6.545, 16.04], [1.387, 9.366, 23.916], [8.108, 4.148, 18.353], [3.022, 7.577, 18.335], [5.458, 2.421, 19.395], [0.292, 4.031, 18.093], [6.629, 5.868, 23.918], [3.124, 9.339, 20.184], [5.647, 0.176, 17.977], [1.701, 7.616, 22.099], [9.444, 9.371, 23.866], [9.441, 5.875, 23.873], [3.896, 9.771, 16.206], [0.364, 2.384, 20.044], [5.482, 0.618, 23.487], [4.231, 4.126, 21.906], [8.073, 5.872, 22.396], [9.517, 0.164, 14.87], [4.448, 7.626, 19.792], [4.231, 0.619, 21.9], [6.957, 4.12, 22.103], [7.072, 5.923, 18.399], [6.956, 0.62, 22.102], [3.111, 5.88, 20.253], [4.187, 5.878, 23.864], [5.866, 7.674, 18.338], [1.395, 8.966, 16.464], [5.485, 4.12, 23.49], [4.444, 0.596, 19.764], [6.955, 7.62, 22.105], [4.357, 4.061, 19.819], [1.704, 0.618, 22.098], [9.484, 0.62, 21.912], [9.443, 2.37, 23.867], [6.63, 9.37, 23.918], [1.702, 4.122, 22.093], [2.819, 9.368, 22.382], [4.188, 9.371, 23.855], [9.613, 0.684, 19.747], [1.814, 9.342, 18.425], [0.239, 0.618, 23.493], [9.483, 4.122, 21.913], [5.481, 7.619, 23.491], [8.347, 9.372, 20.21], [0.239, 4.119, 23.494], [0.422, 0.82, 18.008], [0.237, 7.617, 23.497], [0.504, 7.504, 18.224], [1.386, 5.865, 23.917], [1.358, 5.595, 16.516], [1.386, 2.372, 23.91], [5.6, 5.652, 19.746], [3.062, 2.339, 20.29], [9.699, 1.323, 16.307], [2.822, 5.87, 22.385], [8.071, 9.37, 22.394], [4.189, 2.371, 23.854], [9.504, 4.066, 19.799], [6.63, 2.37, 23.914], [8.339, 0.543, 18.059], [0.34, 9.432, 19.827], [8.073, 2.37, 22.393], [9.722, 7.58, 19.794], [2.82, 2.371, 22.38], [0.328, 5.777, 19.996], [8.364, 2.314, 20.265], [9.484, 7.617, 21.912], [8.289, 5.94, 20.194], [1.793, 5.882, 18.574], [7.077, 9.281, 18.614], [4.231, 7.618, 21.902], [10.249, 7.262, 16.109], [2.593, 3.756, 13.333], [8.661, 4.791, 13.562], [6.699, 1.827, 14.016], [4.368, 5.257, 15.094], [2.934, 4.065, 18.364], [9.323, 1.342, 10.44], [5.661, 9.428, 20.105], [9.09, 9.462, 11.786], [0.54, 2.848, 15.925], [2.928, 0.665, 18.391], [8.401, 7.614, 18.17], [2.68, 0.183, 12.037], [6.19, 7.696, 13.717], [5.892, 4.468, 17.193], [4.489, 4.513, 13.11], [10.323, 9.406, 13.448], [8.113, 2.374, 15.907], [9.492, 5.144, 15.76], [6.855, 2.4, 17.642], [2.659, 8.541, 14.907]]}, "structure_after_r2SCAN": {"cell_angstrom": [10.5, 10.5, 29.0], "elements": "O O O O Si Si O Si Si Si Si O O Si O O O O Si O O O Si O O O Si Si O Si Si Si Si O O O O Si O O O Si O Si O O O O Si O O O O O O Si Si O Si O O O O O Si O O O O Si O O Hf O O O O O O O O O O O O O O Hf O Hf O Hf O O Hf O O O O O Hf Hf O Hf O O O O O Hf O Hf Hf Hf O Hf O Hf O Hf O O O O O O Hf Hf Hf O Hf O O O Hf Hf Hf O O O O Hf Hf O Tm O Tm Tm O O O O O O O O Tm O O Po Tm O O Tm Po", "tags": "111001101011111101001001001001000101011101111011100000110100111010100101112111121122211222112212121121212222222112221212121211122212112121121112111111111111111111111", "positions_angstrom": [[1.439, 3.963, 10.812], [5.705, 0.882, 15.776], [6.272, 8.705, 16.037], [1.158, 9.436, 7.159], [10.282, 9.322, 7.965], [5.134, 9.944, 16.186], [4.94, 1.94, 13.138], [3.871, 9.848, 6.473], [6.839, 7.48, 15.045], [7.702, 5.45, 6.425], [3.758, 0.252, 9.378], [5.968, 6.086, 11.108], [1.162, 6.55, 10.431], [10.026, 10.348, 10.795], [6.653, 8.475, 11.172], [1.629, 9.886, 14.11], [6.388, 6.367, 6.226], [0.216, 4.352, 13.145], [8.786, 3.986, 8.818], [4.925, 8.612, 6.303], [10.169, 4.716, 9.128], [4.45, 1.598, 8.795], [5.206, 7.167, 6.986], [6.963, 0.855, 10.726], [5.641, 7.363, 8.551], [8.546, 9.056, 5.385], [6.842, 7.123, 12.059], [4.771, 2.083, 7.282], [7.656, 3.997, 5.69], [1.113, 5.08, 9.693], [1.164, 9.407, 5.547], [3.706, 4.853, 7.882], [9.131, 0.048, 5.788], [4.8, 4.944, 9.096], [3.899, 6.18, 6.946], [7.998, 3.403, 10.114], [9.299, 10.493, 7.418], [5.76, 4.586, 15.434], [6.122, -0.276, 12.972], [0.503, 7.322, 14.064], [9.624, 7.906, 7.505], [1.586, 4.312, 12.383], [3.711, 7.017, 10.309], [8.131, 1.976, 10.922], [4.714, 10.116, 10.617], [0.422, 7.996, 5.139], [2.465, 0.607, 10.213], [6.672, 3.852, 14.299], [5.103, 6.409, 9.767], [3.931, 3.467, 7.05], [6.352, 2.299, 7.149], [4.395, 0.877, 6.238], [0.125, 0.099, 5.082], [2.744, 9.601, 5.288], [0.626, 0.051, 11.965], [0.009, 3.791, 16.335], [9.46, 7.758, 5.869], [2.502, 8.332, 12.176], [7.792, 2.586, 6.496], [8.871, 6.288, 5.649], [8.178, 6.306, 12.402], [8.15, 2.463, 12.486], [8.424, 7.631, 15.042], [8.246, 1.367, 5.506], [6.201, 10.042, 11.388], [8.867, 2.793, 7.707], [2.557, 5.69, 12.412], [2.251, 5.004, 8.58], [7.91, 5.144, 8.03], [2.471, 6.965, 11.334], [3.472, 9.816, 8.061], [10.54, 9.495, 9.523], [1.343, 1.729, 18.401], [6.428, 6.057, 15.843], [0.92, 8.76, 23.792], [7.704, 3.613, 18.301], [2.598, 6.987, 18.232], [5.012, 1.841, 19.279], [-0.14, 3.67, 18.013], [6.163, 5.262, 23.795], [2.656, 8.76, 20.063], [5.224, -0.38, 17.846], [1.235, 7.01, 21.976], [8.978, 8.765, 23.743], [8.974, 5.269, 23.75], [3.739, 9.458, 15.687], [-0.088, 1.802, 19.783], [5.015, 0.012, 23.364], [3.765, 3.519, 21.782], [7.607, 5.265, 22.273], [8.936, -0.005, 14.575], [4.006, 7.024, 19.658], [3.765, 0.012, 21.778], [6.491, 3.514, 21.98], [6.638, 5.354, 18.264], [6.49, 0.013, 21.979], [2.656, 5.273, 20.147], [3.721, 5.272, 23.741], [5.406, 7.077, 18.196], [1.132, 8.388, 16.339], [5.019, 3.514, 23.367], [3.994, 0.005, 19.617], [6.489, 7.014, 21.982], [3.882, 3.446, 19.711], [1.238, 0.012, 21.975], [9.017, 0.014, 21.789], [8.977, 1.763, 23.744], [6.164, 8.764, 23.795], [1.236, 3.516, 21.97], [2.353, 8.761, 22.259], [3.722, 8.765, 23.732], [9.18, 0.065, 19.636], [1.352, 8.744, 18.331], [-0.228, 0.012, 23.37], [9.016, 3.516, 21.79], [5.015, 7.013, 23.368], [7.874, 8.802, 20.094], [-0.227, 3.513, 23.371], [0.047, 0.075, 17.929], [-0.23, 7.011, 23.374], [0.064, 6.907, 18.08], [0.919, 5.258, 23.794], [1.132, 4.995, 16.392], [0.92, 1.766, 23.787], [5.123, 5.026, 19.556], [2.592, 1.713, 20.146], [9.366, 0.722, 16.274], [2.356, 5.264, 22.262], [7.605, 8.764, 22.272], [3.722, 1.764, 23.732], [9.096, 3.512, 19.698], [6.164, 1.763, 23.791], [7.969, -0.05, 17.911], [-0.119, 8.799, 19.762], [7.607, 1.763, 22.27], [9.266, 6.988, 19.678], [2.354, 1.765, 22.257], [-0.105, 5.238, 19.959], [7.914, 1.703, 20.119], [9.018, 7.01, 21.789], [7.824, 5.362, 20.105], [1.356, 5.299, 18.496], [6.625, 8.676, 18.471], [3.764, 7.012, 21.78], [10.133, 6.689, 15.875], [2.604, 3.162, 12.961], [8.664, 4.468, 13.34], [6.931, 1.361, 14.019], [4.314, 4.676, 14.692], [2.494, 3.46, 18.246], [9.49, 1.321, 10.362], [5.191, 8.828, 19.96], [8.957, 9.478, 11.616], [0.42, 2.189, 16.177], [2.533, 0.051, 18.202], [7.935, 7.03, 18.102], [2.704, 0.07, 12.189], [6.141, 7.371, 13.578], [5.66, 3.933, 16.917], [4.524, 3.808, 12.819], [10.047, 9.174, 13.356], [8.035, 2.035, 16.062], [9.321, 4.542, 15.523], [6.557, 1.855, 17.645], [2.361, 8.141, 14.649]]}, "notes_on_the_results": {"known_limit": "Where our DFT code holds a lanthanide's 4f shell in the core, it uses pslibrary's PAW files with an added f projector. That projector was set by agreement with VASP, so a repeat in VASP isn't wholly independent. "}, "run_times": ["melt and quench of 2 cells with the learned potential PET-MAD, 64 runs (165 atoms): 2,279 to 7,648 s each on 4 vCPUs (AMD EPYC, Intel Xeon).", "r²SCAN relaxation in our DFT code, 127 runs (165 atoms): 363 to 1,879 s each on 16 vCPUs (AMD EPYC, Intel Xeon).", "HSE06 single point in our DFT code, 4 runs (165 atoms): 775 to 1,304 s each on 16 vCPUs (AMD EPYC, Intel Xeon)."]}